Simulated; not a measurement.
{"formula": "ZnSeO3", "space_group": "Pnma", "property": "point defect", "of": {"defect": "interstitial Zn"}, "method": {"name": "r²SCAN supercell at one k-point, searched from several starting structures in PBEsol, relaxed in VASP, given its energies by single points in our DFT code, corrected for its size, and set against HSE06's band edges", "program": "VASP 6.6.1 for the supercells' structures, with our DFT code for their energies, our DFT code for the band edges and the permittivity, and pydefect 0.10.1 for the correction", "known_error": "This sort of defect wasn't checked systematically, but donors' levels deeper than 0.1 eV were 0.4 eV from measured ones on average, and anion vacancies' 0.6 eV; formation energies were 0.5 eV off for Schottky and Frenkel pairs, nearly all in halides, and a like calculation of neutral oxygen vacancies was 0.8 eV off. All those tests but the oxygen vacancies' had VASP's energies for the supercells, and not our DFT code's. The cells weren't relaxed again in our DFT code, which would usually change the energies only slightly. A capture's relaxation and emission peak are more sensitive to that."}, "notes": ["Charges from +2 to 0 were calculated, in a supercell of 80 atoms whose images lie 10.1 Å apart. There, at one mean-value k-point, away from Γ, VASP relaxed seven defect structures with PBEsol, and then, with r²SCAN, the best at each charge that the defect held. A relaxation stops, often at its first step in the second functional, once it is predicted to gain under 4 meV more in the first or 8 meV in the second, and that gain is counted. One that runs out of steps may have up to 50 meV left. The size correction (after Kumagai and Oba) uses a static permittivity of 10 to 21 by axis.", "The remaining notes are on the crystal's structure and ground state.", "A real form can lie above another if it is made at high pressure or temperature. DFT can also misrank two forms, as r²SCAN puts rutile above anatase, and hcp Co above bcc.", "The gap in r²SCAN is typically 20 to 30% too narrow, by our tests."], "caution": "Some of these results are doubtful; see the notes after them.", "values": {"host_band_gap_eV": 5.18, "stable_charges": [2, 1, 0], "further_charges_may_be_stable": true, "transition_levels": [{"charges": "+2/+1", "above_valence_band_eV": 2.75, "below_conduction_band_eV": 2.42}, {"charges": "+1/0", "above_valence_band_eV": 3.25, "below_conduction_band_eV": 1.92}], "formation_energy_with_fermi_level_at_valence_band_top_eV": {"+2": -0.67, "+1": 2.08, "0": 5.33}, "formation_energy_with_fermi_level_in_mid_gap_eV": 4.5, "growth_for_these_energies": {"favours_the_defect": "most", "chemical_potentials_from_elements_at_0_K_eV": {"Zn": -2.04}, "in_equilibrium_with": ["elemental Se", "solid ZnO from the Materials Project"]}, "opposite_growth": {"chemical_potentials_from_elements_at_0_K_eV": {"Zn": -2.25}, "in_equilibrium_with": ["O₂ gas at 1000 K and 1 bar", "solid Zn₂Se₃O₈ (structure by analogy)"], "adds_to_formation_energy_eV": 0.22}, "unpaired_electrons": {"+2": 0, "+1": 1, "0": 0}, "capture_of_a_carrier": {"charge_before": 1, "captures": "hole", "zero_phonon_line_eV": 2.75, "relaxation_energy_eV": 1.06, "mean_phonon_energy_meV": null, "huang_rhys_factor": null, "classical_barrier_to_nonradiative_capture_eV": null, "emission_peak_if_radiative_eV": 1.69, "emission_width_at_300_K_eV": 0.64}}, "structure": {"cell": {"a": 5.929, "b": 7.661, "c": 5.046}, "sites": [["Zn", "4a", 0, 0, 0], ["Se", "4c", 0.0271, 0.25, 0.484], ["O", "4c", 0.0743, 0.25, 0.8203], ["O", "8d", 0.1878, 0.0777, 0.3679]], "relaxed_in": "r²SCAN", "starting_structure": "a calculated one from the Materials Project"}, "ground_state": {"method": "r²SCAN", "program": "our DFT code", "energy_above_hull_meV_per_atom": 44, "magnetic_order": "none"}, "notes_on_the_results": {"notes": ["Aligned by the mean electrostatic potential, HSE06's valence-band top lies 0.59 eV below r²SCAN's, and its conduction-band bottom 0.41 eV above r²SCAN's, whose gap is 4.18 eV with the supercell's settings. Unless it is said below, a deep level stays put while those edges move, so its depth changes by that edge's shift.", "The formation energies and levels are from single points in our DFT code with r²SCAN, at the same k-point, on the structures that VASP relaxed: the perfect cell's and the defect's at charges of +2, +1 and 0. The elements' energies are our DFT code's too, as the chemical potentials are. The structures, the spins, the orbitals that decide which states count and the relaxation that follows a capture are VASP's. So are r²SCAN's own gap and band edges above, and the energy by which the perfect crystal traps a carrier, which therefore compares only roughly with the energies here.", "At a charge of +2, it has 4 O at 1.89 to 2.23 Å, and one Zn atom has moved 1.3 Å away from it. At a charge of +1, with one unpaired electron and 54% of the atoms' spin on two Zn, it has 3 O at 1.93 to 2.00 Å and 1 Zn at 2.31 Å, and one Zn atom has moved 1.2 Å away from it. At a charge of 0, it has 3 O at 1.95 to 2.11 Å and 1 Zn at 2.17 Å, and one Zn atom has moved 1.2 Å away from it.", "From its element at 0 K, whatever else that would form, it costs 2.04 eV less.", "At a charge of +1 the defect can capture a hole from the valence-band top, which frees 2.75 eV. The atoms then move, and give 1.06 eV to phonons, so the emission peaks at 1.69 eV. Of that relaxation, 0.32 eV is the correction for the cell's size, mostly for the ions' polarisation beyond it. The motion and its forces are only those within the cell. By the forces that set off that motion, the phonons' mean energy is 55 meV, and so the Huang–Rhys factor is 19. That makes the band 0.57 eV wide at half its height in the cold, and 0.64 eV at 300 K. The two states' parabolas cross 0.67 eV up, which is the classical barrier to capture without light. Any error in HSE06's gap passes into these energies. The atoms' path between the two charges isn't known, so the phonons' energy, the Huang–Rhys factor and the barrier can't be trusted. The hole is taken from its band's edge, though by this method it first traps itself in this crystal, by 0.47 eV, which would lower the zero-phonon line by as much. In our tests in GaN, this method's emission peaks were 0.15 to 0.9 eV too low.", "No run was made at a negative charge, since the search stops where PBEsol shows no level of the defect's own for more electrons, so such a state isn't ruled out.", "O₂ is taken as no richer than at 1000 K and 1 bar, and all else is at 0 K. With the Fermi level less than 0.34 eV above the valence-band top its energy is below zero, so it would form until it had pushed the Fermi level back.", "Each charge's spin was chosen at a k-point that splits degenerate levels, and in PBEsol unless another came close there, so a higher one may be the true one. Only its likeliest places were calculated, so a lower one may have been missed. Only the nearest neighbours are listed, so longer bonds may be left out. HSE06 often makes so wide a gap too narrow, by a few tenths of an eV or, in the widest, by over 2 eV, so levels may lie further from one edge or both than is given, and one just inside the true gap may be missed. The edges' error also passes into the formation energies of charged states, and of those with a shallow or localised carrier.", "The remaining notes are on the crystal's structure and ground state.", "The crystal lies 44 meV per atom above another structure of this formula, a measured one (COD 9017370) in space group Pbca."]}, "run_times": {"this_property": ["Our DFT code, r²SCAN single point (20 atoms, 54 k-points): 9 s on 4 vCPUs (Intel Xeon 6975P-C).", "Our DFT code, HSE06 single point with band energies (20 atoms, 24 k-points, bands at 3 k-points): 77 s on 16 vCPUs (Intel Xeon).", "Our DFT code, r²SCAN single point with band energies (20 atoms, 96 k-points, bands at 4 k-points): 12 s on 4 vCPUs (Intel Xeon).", "Our DFT code, r²SCAN DFPT Γ-point phonons, permittivity and Born charges with their ground state (20 atoms, 54 k-points, further k-points of its own for the field's response): 56 s on 16 vCPUs (AMD EPYC).", "pydefect, finite-size charge corrections, 9 runs: 2 to 3 s each on 4 vCPUs (AMD EPYC), summing to 21 s.", "Our DFT code, r²SCAN single point, 4 runs (1 k-point): from 21 s (80 atoms) to 44 s (81 atoms, spin-polarised, charged cell) on 4 vCPUs (Intel Xeon), summing to 1.9 min.", "Its runs, timed or not, include those on the perfect crystal, and any on an element, but not those behind its hull of competing phases."]}}